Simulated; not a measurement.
{"formula": "HfTi5C3", "space_group": "C2/m", "property": "electric field gradients and quadrupole couplings", "method": {"name": "r²SCAN", "program": "dft", "known_error": "In our tests on 74 crystals, 83 quadrupole couplings of various elements lay typically 10% from the measured ones, and within 25% four times in five, though small ones can be far off."}, "notes": ["The gradients are for atoms at rest. Vzz is the tensor's principal value of largest size. A coupling is the size of eQVzz/h, for the isotope's tabulated quadrupole moment Q (Stone, IAEA, INDC(NDS)-0833, 2021). A site's number counts its element's sites in the structure's order.", "Spin–orbit coupling is left out, which can move the gradients at and beside Hf. In our tests it moved some heavy elements' by next to nothing, and Bi's in Bi₂Se₃ by over half."], "caution": "Some of these results are doubtful; see the notes after them.", "values": {"sites": {"Hf": {"Vzz_1e21_V_per_m2": 40.5, "asymmetry": 0.8, "isotope": "177Hf", "quadrupole_coupling_size_MHz": 3297, "highest_NQR_line_MHz": 658}, "Ti1": {"Vzz_1e21_V_per_m2": 8.01, "asymmetry": 0.81, "Vzz_axis": "at 90° to its shortest bond (to C)", "isotope": "49Ti", "quadrupole_coupling_size_MHz": 47.9, "highest_NQR_line_MHz": 9.53}, "Ti2": {"Vzz_1e21_V_per_m2": 6.63, "asymmetry": 0.85, "Vzz_axis": "along b", "isotope": "49Ti", "quadrupole_coupling_size_MHz": 39.6, "highest_NQR_line_MHz": 7.83}, "Ti3": {"Vzz_1e21_V_per_m2": 7.03, "asymmetry": 0.67, "Vzz_axis": "along b", "isotope": "49Ti", "quadrupole_coupling_size_MHz": 42.0, "highest_NQR_line_MHz": 8.56}, "Ti4": {"Vzz_1e21_V_per_m2": 7.73, "asymmetry": 0.91, "Vzz_axis": "at 90° to its shortest bond (to C)", "isotope": "49Ti", "quadrupole_coupling_size_MHz": 46.2, "highest_NQR_line_MHz": 9.0}, "C1": {"Vzz_1e21_V_per_m2": 0.75, "asymmetry": 0.41}, "C2": {"Vzz_1e21_V_per_m2": 0.8, "asymmetry": 0.32}, "C3": {"Vzz_1e21_V_per_m2": -0.68, "asymmetry": 0.3}, "C4": {"Vzz_1e21_V_per_m2": 0.6, "asymmetry": 0.17}}}, "structure": {"cell": {"a": 9.7, "b": 7.073, "c": 7.972, "beta": 115.6}, "sites": [["Hf", "4i", 0.1036, 0, 0.3045], ["Ti", "4g", 0, 0.3003, 0], ["Ti", "4i", 0.2352, 0, 0.0311], ["Ti", "4i", 0.4311, 0, 0.6339], ["Ti", "8j", 0.166, 0.2005, 0.6708], ["C", "2a", 0, 0, 0], ["C", "2c", 0, 0, 0.5], ["C", "4i", 0.3339, 0, 0.8343], ["C", "4i", 0.3416, 0, 0.3322]], "relaxed_in": "r²SCAN", "starting_structure": "a calculated one from the Alexandria database"}, "ground_state": {"method": "r²SCAN", "program": "dft", "energy_above_hull_meV_per_atom": 55, "magnetic_order": "none"}, "notes_on_the_results": {"notes": ["At Hf, C1, C2, C3 and C4, a coarser mesh of k-points may change the gradient by up to a quarter, or by 0.04 × 10²¹ V/m² where it is small.", "Where the asymmetry is near 1, Vzz's sign and axis say little."]}, "run_times": {"this_property": ["r²SCAN single point with electric field gradients, 2 runs (18 atoms): 23 s (384 k-points) and 38 s (847 k-points) on 16 vCPUs (AMD EPYC)."]}}